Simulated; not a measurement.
{"formula": "Ag3RhF6", "space_group": "Fmmm", "property": "relaxed structure and formation energy", "method": {"name": "r²SCAN", "program": "dft", "known_error": "On oxides and halides in our tests, it missed measured formation enthalpies by 0.07 eV per atom and volumes by 1% on average. Its competing phases and elements may have used any of our builds. Put on one zero, their energies agreed within 0.13 meV per atom in nine of ten, but about one magnetic run in fifty ended in another state."}, "notes": ["A learned potential took the relaxation's first steps, and DFT finished it. No distortion of lower symmetry was looked for, except any that an order of spins or orbitals brings, so the crystal may be unstable against one.", "The hull is built from a list of measured and predicted phases of these elements, in the same method. Most of those were relaxed by a learned potential and then loosely by DFT, which in a few left the potential's cell as it was.", "In our tests the cohesive energies of 22 transition metals missed by 0.4 eV per atom on average, and a compound carries its elements' errors in proportion.", "A label such as Ag1 counts that element's sites, in the structure's order.", "The formation energy is relative to fcc Ag, fcc Rh and F₂ molecules.", "r²SCAN puts Cu's and Ag's filled d levels too high, so such a compound's gap is typically 1 to 2 eV too narrow, and can close."], "caution": "Some of these results are doubtful; see the notes after them.", "values": {"formation_energy_eV_per_atom": -1.403, "energy_above_hull_meV_per_atom": 60, "cohesive_energy_eV_per_atom": 3.34, "band_gap_eV": 0.94, "gap_is_direct": false, "least_direct_gap_eV": 0.99, "density_g_per_cm3": 5.95, "volume_Å3_per_atom": 15.08, "magnetic_order": "none", "dimensions_of_bonding": 3, "is_polar": false, "nearest_neighbours_Å": {"Rh–F": 1.97, "Ag–F": 2.2}, "neighbours": {"Ag1": "6 F (2 at 2.20 and 4 at 2.52 Å, the nearest two 180° apart)", "Ag2": "4 F at 2.42 Å [AgF₄, with angles of 62, 121 and 163°]", "Rh": "6 F at 1.97 Å [RhF₆ octahedron]", "F1": "1 Rh at 1.97 Å and 1 Ag at 2.20 Å (Rh–F–Ag 180°)", "F2": "1 Rh at 1.97 Å and 3 Ag (2 at 2.42 and 1 at 2.52 Å)"}, "shortest_distances_of_other_pairs_Å": {"Ag–Ag": 3.52, "Ag–Rh": 3.52}, "lowest_mixture_of_other_formulas": [{"formula": "AgRhF4", "space_group": "P2_1/c", "share_of_atoms": 0.6, "formation_energy_eV_per_atom": -1.613, "structure_is_by_analogy": true}, {"formula": "AgF", "space_group": "P6_3/mmc", "share_of_atoms": 0.4, "formation_energy_eV_per_atom": -1.159, "structure_is_from": "our own calculations"}], "energy_above_that_mixture_meV_per_atom": 29}, "structure": {"cell": {"a": 7.036, "b": 8.325, "c": 10.3}, "sites": [["Ag", "4a", 0, 0, 0], ["Ag", "8f", 0.25, 0.25, 0.25], ["Rh", "4b", 0, 0, 0.5], ["F", "8h", 0, 0.2638, 0], ["F", "16n", 0.2004, 0, 0.3657]], "relaxed_in": "r²SCAN", "before_relaxation": {"source": "a calculated one from the Alexandria database", "space_group": "Fmmm", "cell": {"a": 7.269, "b": 8.42, "c": 10.548}, "sites": [["Ag", "4a", 0, 0, 0], ["Ag", "8f", 0.25, 0.25, 0.25], ["Rh", "4b", 0, 0, 0.5], ["F", "8h", 0, 0.2629, 0], ["F", "16n", 0.199, 0, 0.3673]]}}, "notes_on_the_results": {"notes": ["Through its 6 F, Ag1 shares edges with 2 Rh, and corners with 8 Ag (Ag–F–Ag 99°) and 2 Rh. Through its 4 F, Ag2 shares edges with 2 Ag, and corners with 4 Ag (Ag–F–Ag 99°) and 4 Rh. Through its 6 F, Rh shares edges with 2 Ag, and corners with 10 Ag.", "The crystal lies 60 meV per atom above another structure of this formula, one built by analogy with a form of Rb₃RhF₆, in space group P2_1/c. That structure has a formation energy of −1.463 eV per atom and 14.1 Å³ per atom, and is listed with 20 atoms in its primitive cell. On its own mesh of k-points, that structure's gap is 1.4 eV in r²SCAN.", "The AgF in the mixture lies 20 meV per atom below a measured form, which is in space group Fm-3m (COD 9008598).", "No lower state came from starting with parallel or opposed spins.", "The band gap is indirect, from the zone-boundary point k = (0, 1, 0) to Γ. The least direct gap lies at Γ. Here k is in the reciprocal axes of the conventional cell."]}, "run_times": {"relaxation_and_ground_state": ["The learned potential PET-MAD, first guess at the structure, which DFT may not use (10 atoms): 18 s on 4 vCPUs (AMD EPYC).", "r²SCAN single point, 5 runs (10 atoms): from 7 s (72 k-points, light settings) to 12 s (72 k-points, spin-polarised, light settings) on 4 vCPUs (AMD EPYC), summing to 52 s.", "r²SCAN relaxation (10 atoms, 128 k-points, 6 steps): 15 s on 4 vCPUs (AMD EPYC).", "r²SCAN single point with band energies (10 atoms, 189 k-points, bands at 136 k-points): 7 s on 16 vCPUs (Intel Xeon).", "r²SCAN single point with band energies (10 atoms, 189 k-points, bands at 8 k-points): 10 s on 4 vCPUs (AMD EPYC).", "Together these used 8.2 vCPU-minutes."]}}